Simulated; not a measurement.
{"formula": "Ta2NbSe6", "space_group": "C2/m", "property": "plasma frequency and Fermi velocity", "method": {"name": "r²SCAN+rVV10", "program": "The DFT code and BoltzTraP2 26.3.1", "known_error": "In our tests on 28 metals, its plasma frequencies missed the measured ones by 13% in the median and were mostly too high, most of all in the magnets Fe and FeSn, at 1.7 and 2.6 times the measured."}, "notes": ["BoltzTraP2 interpolated the bands from 2118 irreducible k-points. The sums over the Fermi surface are at 300 K, without spin–orbit coupling. The plasma frequency is Drude's, unscreened. All electrons are taken to have one mean free path λ, which isn't calculated. Correlations that make electrons heavier are left out."], "values": {"plasma_frequency_eV": 2.61, "rms_fermi_velocity_1e5_m_per_s": 3.81, "resistivity_times_mean_free_path_1e-16_ohm_m2": 29.3, "lowest_plasma_frequency_eV": 1.12, "highest_plasma_frequency_eV": 4.04, "resistivity_times_mean_free_path_along_best_axis_1e-16_ohm_m2": 13.0, "resistivity_times_mean_free_path_along_worst_axis_1e-16_ohm_m2": 113}, "structure": {"cell": {"a": 16.437, "b": 3.493, "c": 7.544, "beta": 109.61}, "sites": [["Ta", "4i", 0.3479, 0, 0.6934], ["Nb", "2a", 0, 0, 0], ["Se", "4i", 0.1689, 0, 0.0732], ["Se", "4i", 0.1722, 0, 0.5735], ["Se", "4i", 0.4937, 0, 0.2551]], "relaxed_in": "r²SCAN+rVV10", "starting_structure": "a calculated one from the Alexandria database"}, "ground_state": {"method": "r²SCAN+rVV10", "program": "dft", "energy_above_hull_meV_per_atom": 23, "magnetic_order": "none"}, "notes_on_the_results": {"notes": ["The plasma frequency is 4.04 eV along b, 1.68 at 29° from [101] and 1.12 at 13° from [10−1], with a root mean square of 2.61. On their own k-mesh, these sums have 0.41 states per eV and atom at the Fermi level.", "The resistivity times λ is 13.0 × 10⁻¹⁶ Ω m² along b, 60.6 at 27° from [101] and 113 at 15° from [10−1], with a harmonic mean of 29.3."]}, "run_times": {"this_property": ["r²SCAN+rVV10 single point with band energies, 8 runs (9 atoms, 240 k-points): from 12 s (bands at 112 k-points) to 28 s (bands at 1,059 k-points) on 16 vCPUs (AMD EPYC), summing to 2.5 min.", "BoltzTraP2, band interpolation and Boltzmann transport, 4 runs (9 atoms, 5 bands): from 3 s (112 irreducible k-points) to 22 s (2,118 irreducible k-points) on 4 vCPUs (AMD EPYC), summing to 33 s.", "Together these used 41 vCPU-minutes."]}}